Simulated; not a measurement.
{"formula": "La2Pt3ZnAl4", "space_group": "P-4m2", "property": "Bader charges", "method": {"name": "r²SCAN, with Bader's analysis of the density", "program": "our DFT code", "known_error": "In our tests on over 100 crystals, our DFT code's and VASP's mean charges of an element differed by 0.01 e in the median, and by about 0.3 e at most, in perchlorates, where our DFT code's match a calculation with all the electrons."}, "notes": ["Sites are numbered by element in the order of the structure's list, and are given only where an element's atoms differ by 0.05 e or more.", "A Bader charge is not an oxidation state: in a salt it's usually smaller, and in an alloy it also counts how the atoms share the space.", "Our own script averages the atoms' charges, and gives any maximum of the density on a bond between two like atoms of a non-metal or metalloid to those atoms.", "Electrons between the atoms, as in an electride, count as an atom's unless the density has a maximum there.", "The values leave out spin–orbit coupling."], "structure": {"cell": {"a": 4.343, "c": 10.415}, "sites": [["La", "2g", 0, 0.5, 0.2492], ["Pt", "1a", 0, 0, 0], ["Pt", "2g", 0, 0.5, 0.6285], ["Zn", "1b", 0.5, 0.5, 0], ["Al", "1c", 0.5, 0.5, 0.5], ["Al", "1d", 0, 0, 0.5], ["Al", "2g", 0, 0.5, 0.8695]], "relaxed_in": "r²SCAN", "starting_structure": "a calculated one from the Alexandria database"}, "values": {"mean_charges_e": {"La": 1.59, "Pt": -2.96, "Zn": -0.74, "Al": 1.61}, "charges_of_unlike_sites_e": {"Pt1": -2.43, "Pt2": -3.22, "Al1": 1.78, "Al2": 1.76, "Al3": 1.44}, "mean_basin_volumes_Å3": {"La": 21.5, "Pt": 33.1, "Zn": 19.7, "Al": 8.6}}, "ground_state": {"method": "r²SCAN", "program": "our DFT code", "energy_above_hull_meV_per_atom": 17, "magnetic_order": "none"}, "run_times": {"this_property": ["Our DFT code, r²SCAN single point with Bader charges (10 atoms, 432 k-points): 41 s on 4 vCPUs (AMD EPYC)."]}}